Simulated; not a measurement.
{"formula": "V6WCo", "space_group": "Pm-3", "property": "optical response and colour of a metal", "method": {"name": "r²SCAN", "program": "dft", "known_error": "In our tests on 21 metals, its reflectance near 633 nm missed the measured one by 4 percentage points in the median, but by 19 to 28 in copper, TiN and AuAl₂, and in an earlier test by 38 in VN."}, "notes": ["The spectrum is that of independent particles, without local fields or spin–orbit coupling. The free electrons' damping isn't calculated, but taken as 0.1 eV. The transitions between bands are smeared by 0.1 eV, and their lifetimes, which would smooth peaks and dips, are left out.", "A reflectance is a flat surface's at normal incidence, and the colour is that of its mirror reflection in daylight. They and ε are means over polarisations. The film is free-standing and has that mean ε, and the sunlight is AM1.5G. The sphere is far smaller than the wavelength, and a value for a range is a mean over photon energy.", "The lowest plasmon is taken as the first energy at which ε₁ rises through zero with an ε₂ under 2, or under 5 if that zero is sharp. The strongest peak of energy loss can lie far higher. Over 8 eV ε₁ often grazes zero, so the plasmon can be many eV wide, and another zero could have counted. Its energy hasn't been tested against measurement.", "The remaining notes are on the crystal's structure and ground state.", "r²SCAN puts the magnetic metals Cr, Fe and Co too low in energy beside many of their compounds, so one that has been made can seem unstable, most of all where that element is among its competing phases."], "structure": {"cell": {"a": 4.735}, "sites": [["V", "6f", 0.2557, 0, 0.5], ["W", "1a", 0, 0, 0], ["Co", "1b", 0.5, 0.5, 0.5]], "relaxed_in": "r²SCAN", "starting_structure": "a calculated one from the Alexandria database"}, "values": {"unscreened_plasma_energy_of_free_electrons_eV": 3.78, "lowest_plasmon_eV": 11.49, "interband_onset_eV": null, "reflectance_percent": {"450 nm": 63, "550 nm": 64, "633 nm": 67, "650 nm": 68}, "permittivity_at_633_nm": {"ε1": -9.2, "ε2": 33}, "interband_ε2": {"0.5 eV": 98, "0.75 eV": 73, "1 eV": 66, "1.25 eV": 54, "1.5 eV": 51, "2 eV": 32, "3 eV": 19, "5 eV": 13}, "plasmonic_quality_−ε1/ε2_at_633_nm": 0.28, "colour_CIELAB": {"L*": 84, "a*": 0, "b*": 1, "C*": 1}, "sunlight_absorbed_by_an_opaque_piece_percent": 33, "daylight_through_a_10_nm_film_percent": 13, "absorption_of_a_small_sphere_in_water_um2_per_um3": {"400 to 700 nm": 10, "700 to 1350 nm": 2.7}, "mean_interband_ε2_from_800_to_2500_nm": 65}, "ground_state": {"method": "r²SCAN", "program": "dft", "energy_above_hull_meV_per_atom": 85, "magnetic_order": "none"}, "notes_on_the_results": {"notes": ["The mean ε₁ first rises through zero at 0.73 eV, but with an ε₂ of 76 that is too damped to count as a plasmon. The lowest zero that is sharp, or has little loss, is the plasmon at 11.49 eV.", "The mean ε₂ of the transitions between bands is already over 1 at 0.3 eV, the lowest energy that is looked at, so no onset is given. A clear window, in which it stays under 1 just above the plasmon, is looked for only where the plasmon lies under 5 eV.", "The absorption of a small sphere of it in water has no strong, clear peak between 0.5 and 5 eV, but rises to 40 μm² per μm³ by 5 eV. The sphere's plasmon needs ε₁ near −3.5 and a small ε₂."]}, "run_times": {"this_property": ["r²SCAN single point with independent-particle optics (8 atoms, 9×9×9 k-mesh, 131 bands, k·p interpolation between the k-points): 40 s on 4 vCPUs (AMD EPYC)."]}}